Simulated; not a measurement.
{"formula": "InSnSb", "space_group": "P3m1", "property": "optical response and colour of a metal", "method": {"name": "r²SCAN+rVV10", "program": "dft", "known_error": "In our tests on 21 metals, its reflectance near 633 nm missed the measured one by 4 percentage points in the median, but by 19 to 28 in copper, TiN and AuAl₂, and in an earlier test by 38 in VN."}, "notes": ["The spectrum is that of independent particles, without local fields or spin–orbit coupling. The free electrons' damping isn't calculated, but taken as 0.1 eV. The transitions between bands are smeared by 0.1 eV, and their lifetimes, which would smooth peaks and dips, are left out.", "A reflectance is a flat surface's at normal incidence, and the colour is that of its mirror reflection in daylight. They and ε are means over polarisations. The film is free-standing and has that mean ε, and the sunlight is AM1.5G. The sphere is far smaller than the wavelength, and a value for a range is a mean over photon energy.", "The lowest plasmon is taken as the first energy at which ε₁ rises through zero with an ε₂ under 2, or under 5 if that zero is sharp. The strongest peak of energy loss can lie far higher. Over 8 eV ε₁ often grazes zero, so the plasmon can be many eV wide, and another zero could have counted. Its energy hasn't been tested against measurement."], "values": {"unscreened_plasma_energy_of_free_electrons_eV": 6.3, "least_unscreened_plasma_energy_over_polarisations_eV": 6.17, "polarisation_of_plasmon_and_onset": "none, as they are those of the mean ε", "lowest_plasmon_eV": 13.56, "interband_onset_eV": null, "reflectance_percent": {"450 nm": 81, "550 nm": 79, "633 nm": 80, "650 nm": 80}, "permittivity_at_633_nm": {"ε1": -28, "ε2": 25}, "interband_ε2": {"0.5 eV": 56, "0.75 eV": 60, "1 eV": 76, "1.25 eV": 88, "1.5 eV": 51, "2 eV": 24, "3 eV": 7.9, "5 eV": 3.9}, "plasmonic_quality_−ε1/ε2_at_633_nm": 1.1, "colour_CIELAB": {"L*": 91, "a*": 0, "b*": -2, "C*": 2}, "sunlight_absorbed_by_an_opaque_piece_percent": 21, "daylight_through_a_10_nm_film_percent": 13, "width_of_hyperbolic_range_eV": 0.0, "absorption_of_a_small_sphere_in_water_um2_per_um3": {"400 to 700 nm": 7.1, "700 to 1350 nm": 1.8}, "mean_interband_ε2_from_800_to_2500_nm": 69}, "structure": {"cell": {"a": 4.281, "c": 5.438}, "sites": [["In", "1a", 0, 0, 0], ["Sn", "1b", "1/3", "2/3", 0.3588], ["Sb", "1c", "2/3", "1/3", 0.6628]], "relaxed_in": "r²SCAN+rVV10", "starting_structure": "a calculated one from the Alexandria database"}, "ground_state": {"method": "r²SCAN+rVV10", "program": "dft", "energy_above_hull_meV_per_atom": 110, "magnetic_order": "none"}, "notes_on_the_results": {"notes": ["The free electrons' plasma energy is 6.30 eV (6.2 across c and 6.6 along c). The mean ε₁ first rises through zero at 0.89 eV, but with an ε₂ of 72 that is too damped to count as a plasmon. The lowest zero that is sharp, or has little loss, is the plasmon at 13.56 eV.", "Up to 8 eV, the mean ε₂ of the transitions between bands has local peaks of 97 at 1.2 eV and 5.3 at 5.6 eV. It is already over 1 at 0.3 eV, the lowest energy that is looked at, so no onset is given. A clear window, in which it stays under 1 just above the plasmon, is looked for only where the plasmon lies under 5 eV.", "Between 0.5 and 5 eV, a small sphere of it in water absorbs with its most prominent peak at 4.51 eV, where its cross-section for each volume is 181 μm² per μm³ and ε is −3.8 + 2.6i for the polarisation that absorbs most. The sphere's plasmon needs ε₁ near −3.5 and a small ε₂.", "From 1.08 eV to 1.13 eV, ε₁ is negative for one polarisation and positive for another. But to count as hyperbolic it has to be larger in size than ε₂ in both, and no such range is 0.05 eV wide. Within that stretch it comes nearest at 1.11 eV, where ε is −4.5 + 95i across c and 4.5 + 91i along c."]}, "run_times": {"this_property": ["r²SCAN+rVV10 single point with independent-particle optics (3 atoms, 800 k-points, 25 empty bands): 10 min on 4 vCPUs (AMD EPYC)."]}}